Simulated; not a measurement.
{"formula": "Sc2Mn3Co", "space_group": "Cmcm", "property": "Bader charges", "method": {"name": "r²SCAN, with Bader's analysis of the density", "program": "our DFT code", "known_error": "In our tests on over 100 crystals, our DFT code's and VASP's mean charges of an element differed by 0.01 e in the median, and by about 0.3 e at most, in perchlorates, where our DFT code's match a calculation with all the electrons."}, "notes": ["Sites are numbered by element in the order of the structure's list, and are given only where an element's atoms differ by 0.05 e or more.", "A Bader charge is not an oxidation state: in a salt it's usually smaller, and in an alloy it also counts how the atoms share the space.", "Our own script averages the atoms' charges, and gives any maximum of the density on a bond between two like atoms of a non-metal or metalloid to those atoms.", "Electrons between the atoms, as in an electride, count as an atom's unless the density has a maximum there.", "The remaining notes are on the crystal's structure and ground state.", "r²SCAN puts the magnetic metals Cr, Fe and Co too low in energy beside many of their compounds, so one that has been made can seem unstable, most of all where that element is among its competing phases.", "A non-collinear magnetic order, of which none was calculated, may be lower.", "r²SCAN can give a metal moments that are too large, or that the real one lacks, and can choose the wrong order.", "r²SCAN's large moments on Mn made several metals' volumes over 5% too large in our tests."], "caution": "The crystal's structure or ground state is in some doubt; see the notes after the results.", "structure": {"cell": {"a": 5.262, "b": 8.579, "c": 8.326}, "sites": [["Sc", "8f", 0, 0.3337, 0.0614], ["Mn", "4c", 0, 0.8277, 0.25], ["Mn", "8g", 0.2458, 0.079, 0.25], ["Co", "4a", 0, 0, 0]], "relaxed_in": "r²SCAN", "starting_structure": "a calculated one from the Open Quantum Materials Database"}, "values": {"mean_charges_e": {"Sc": 1.43, "Mn": -0.53, "Co": -1.25}, "charges_of_unlike_sites_e": {"Mn1": -0.5, "Mn2": -0.55}, "mean_basin_volumes_Å3": {"Sc": 11.7, "Mn": 17.3, "Co": 18.8}}, "ground_state": {"method": "r²SCAN", "program": "our DFT code", "energy_above_hull_meV_per_atom": 33, "magnetic_order": "ferrimagnetic", "kind_of_order_is_decided_in_this_method": false}, "notes_on_the_results": {"notes": ["The remaining notes are on the crystal's structure and ground state.", "The crystal's relaxation began in space group P6_3/mmc with 12 atoms in the primitive cell, and didn't keep that symmetry.", "The magnetic order is undecided, since the runs disagree on how the lowest states rank."]}, "run_times": {"this_property": ["Our DFT code, r²SCAN single point with Bader charges (12 atoms, 500 k-points, spin-polarised): 51 s on 16 vCPUs (AMD EPYC)."]}}